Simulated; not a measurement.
{"formula": "Bi2GeSe4", "space_group": "R-3m", "property": "one free layer's structure and bands, and the energy to peel it off the crystal", "method": {"name": "r²SCAN+rVV10, with HSE06 for the gap that is marked so", "program": "dft", "known_error": "In our tests its exfoliation energies lay within the wide scatter of measurements for three crystals and 35% under the one measurement for a fourth, the gaps of 11 monolayers were on average a fifth narrower than tunnelling spectra give on a substrate (which itself narrows them), and the ionisation energies of three dichalcogenides were within 0.15 eV of the usual values on a substrate, so that with the narrow gaps their affinities came out 0.4 to 0.6 eV too large, while wide-gap BN's ionisation energy was 1.5 eV too small. Those tests were all without HSE06."}, "notes": ["Here k is in the reciprocal vectors of the layer's cell.", "The layer's other figures leave out spin–orbit coupling.", "The shortest contact between the crystal's layers is Se–Se.", "The layer was relaxed with about 14 Å of vacuum between its images, keeping its symmetry, and wasn't tested for distortions or unstable vibrations. Its cell is converged to about 0.3% by its stress, with any steps made between relaxations in fixed cells.", "The space group and the ground state are the bulk crystal's, as are the sizes of the errors in the later notes, though their warnings about the method hold for the layer too.", "The remaining notes are on the crystal's structure and ground state.", "The ground state's two gaps alone don't show whether spin–orbit coupling has inverted the bands.", "Without spin–orbit coupling, the gap in r²SCAN+rVV10 of a compound of Pb, Bi or Po can be far wider than the real one, as it is in PbTe and Bi₂Te₃.", "With spin–orbit coupling a gap in r²SCAN+rVV10 is usually too narrow, unless the bands are inverted, so it needn't be nearer the real one than the gap without."], "caution": "Some of these results are doubtful; see the notes after them.", "values": {"exfoliation_energy_meV_per_Å2": 18.5, "exfoliation_energy_meV_per_atom": 38, "layer_band_gap_eV": 1.04, "layer_gap_is_direct": false, "layer_least_direct_gap_eV": 1.3, "layer_valence_top_at": "a point near k = (0.26, 0.04)", "layer_conduction_bottom_at": "Γ", "layer_band_gap_hse06_eV": 1.27, "layer_band_gap_with_spin_orbit_eV": 0.59, "layer_ionisation_energy_eV": 5.87, "layer_electron_affinity_eV": 4.83, "layer_magnetic_order": "none", "layer_thickness_between_outermost_nuclei_Å": 10.26, "layer_strain_when_freed_percent": -0.3, "layer_spacing_in_the_crystal_Å": 13.04, "shortest_contact_between_layers_Å": 3.67}, "structure": {"free_layer": {"layer_group_in_its_standard_setting": "p-3m1", "cell": {"a": 4.081, "b": 4.081, "gamma": 120.0}, "columns": ["element", "x", "y", "height_Å"], "atoms": [["Bi", 0.6667, 0.3333, -3.548], ["Bi", 0.3333, 0.6667, 3.548], ["Ge", 0.0, 0.0, 0.0], ["Se", 0.0, 0.0, -5.128], ["Se", 0.3333, 0.6667, -1.563], ["Se", 0.6667, 0.3333, 1.563], ["Se", 0.0, 0.0, 5.128]], "relaxed_in": "r²SCAN+rVV10"}, "bulk_crystal": {"cell": {"a": 4.092, "c": 39.117}, "sites": [["Bi", "6c", 0, 0, 0.4237], ["Ge", "3a", 0, 0, 0], ["Se", "6c", 0, 0, 0.1307], ["Se", "6c", 0, 0, 0.2935]], "relaxed_in": "r²SCAN+rVV10", "starting_structure": "a calculated one from the Alexandria database"}}, "ground_state": {"method": "r²SCAN+rVV10", "program": "dft", "energy_above_hull_meV_per_atom": 27, "magnetic_order": "none"}, "notes_on_the_results": {"notes": ["Where the edges lie is less sure than the gap, since other valleys may come close.", "In HSE06, by the DFT code, at the same positions and without spin–orbit coupling, the layer's gap is 1.27 eV, indirect by 0.25 eV. The crystal's gap in HSE06 is 0.86 eV.", "In the DFT code's r²SCAN+rVV10, the layer's gap is 0.59 eV with spin–orbit coupling and 1.04 eV without."]}, "run_times": {"this_property": ["r²SCAN+rVV10 single point, 7 runs (7 atoms): from 7 s (25 k-points, cell with vacuum) to 34 s (192 k-points) on 4 vCPUs (Intel Xeon), summing to 2.0 min.", "r²SCAN+rVV10 single point (7 atoms, 192 k-points): 33 s on 16 vCPUs (Intel Xeon).", "r²SCAN+rVV10 relaxation in a fixed cell, 3 runs (7 atoms, 64 k-points, cell with vacuum, 3 steps): 28 to 61 s each on 4 vCPUs (Intel Xeon), summing to 2.0 min.", "r²SCAN+rVV10 single point with band energies, 6 runs (7 atoms, 36 k-points, cell with vacuum): from 14 s (bands at 34 k-points) to 16 s (bands at 42 k-points) on 4 vCPUs (Intel Xeon), summing to 90 s.", "HSE06 single point with band energies, 2 runs (7 atoms): 54 s (100 k-points, bands at 4 k-points) and 2.4 min (98 k-points, bands at 5 k-points, cell with vacuum) on 16 vCPUs (AMD EPYC).", "r²SCAN+rVV10+SOC single point with band energies, 2 runs (7 atoms, 25 k-points, cell with vacuum): 22 s (bands at 11 k-points) and 59 s (with a search for the band edges) on 16 vCPUs (AMD EPYC).", "Together these used 1.8 vCPU-hours."]}}